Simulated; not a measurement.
{"formula": "AgC3N2H6S", "space_group": "P-1", "property": "point defect", "of": {"defect": "O on N's site", "site": ["N", "2i", 0.3988, 0.2592, 0.9345]}, "method": {"name": "HSE06 supercell at one k-point, with the atoms held where r²SCAN+rVV10 left them after a search in PBEsol, and corrected for its size", "program": "VASP 6.6.1, with our DFT code for the band gap and the permittivities, and pydefect 0.10.1 for the correction"}, "notes": ["Charges from +1 to −1 were calculated, in a supercell of 104 atoms whose images lie 9.8 Å apart. There, at one mean-value k-point, away from Γ, VASP relaxed twelve defect structures with PBEsol, and then, with r²SCAN+rVV10, the best at each charge that the defect held. A relaxation stops, often at its first step in the second functional, once it is predicted to gain under 4 meV more in the first or 8 meV in the second, and that gain is counted. One that runs out of steps may have up to 50 meV left. The size correction (after Kumagai and Oba) uses a static permittivity of 3.7 to 5.5 by axis. Of two sites it is on the one that is lowest at a charge of +1, by 0.75 eV in PBEsol. Its other charges were started only there, and on another site its levels may differ.", "Only the nearest neighbours are listed, so longer bonds may be left out.", "The remaining notes are on the crystal's structure and ground state.", "r²SCAN+rVV10 puts Cu's and Ag's filled d levels too high, so such a compound's gap is typically 0.6 to 1.1 eV too narrow, and can close."], "caution": "Some of these results are doubtful; see the notes after them.", "structure": {"cell": {"a": 5.909, "b": 6.994, "c": 7.371, "alpha": 73.72, "beta": 70.31, "gamma": 81.85}, "sites": [["Ag", "2i", 0.0287, 0.1491, 0.1051], ["C", "2i", 0.3915, 0.7541, 0.1337], ["C", "2i", 0.4621, 0.0629, 0.4116], ["C", "2i", 0.4997, 0.7169, 0.6337], ["N", "2i", 0.2424, 0.6766, 0.6912], ["N", "2i", 0.3988, 0.2592, 0.9345], ["H", "2i", 0.1904, 0.7002, 0.5679], ["H", "2i", 0.2215, 0.5295, 0.7613], ["H", "2i", 0.2708, 0.0466, 0.4383], ["H", "2i", 0.3956, 0.3421, 0.4953], ["H", "2i", 0.4381, 0.9907, 0.7216], ["H", "2i", 0.4358, 0.3632, 0.242], ["S", "2i", 0.0977, 0.7668, 0.2354]], "relaxed_in": "r²SCAN+rVV10", "starting_structure": "a measured one from the Crystallography Open Database"}, "values": {"host_band_gap_eV": 4.41, "stable_charges": [1, 0, -1], "transition_levels": [{"charges": "+1/0", "above_valence_band_eV": 2.31, "below_conduction_band_eV": 2.1}, {"charges": "0/-1", "above_valence_band_eV": 2.44, "below_conduction_band_eV": 1.97}]}, "ground_state": {"method": "r²SCAN+rVV10", "program": "our DFT code", "energy_above_hull_meV_per_atom": 168, "magnetic_order": "none"}, "notes_on_the_results": {"notes": ["VASP then ran HSE06 on three of the defect's structures and on the perfect cell, with the atoms held. Those are the states that were stable in r²SCAN or might become so, and the hybrid hasn't tested any other charge. The valence-band top is the perfect cell's highest level, moved by r²SCAN's step from its k-point to the true top, and the gap of 4.4 eV is HSE06's by our DFT code.", "As the Fermi level rises through the gap, the defect's charge goes from +1 to 0, then −1. (+1/0) lies 2.31 eV above the valence-band top and 2.10 eV below the conduction-band bottom. (0/−1) lies 2.44 eV above the valence-band top and 1.97 eV below the conduction-band bottom.", "Counting from the valence-band top, the study from r²SCAN+rVV10's energies, in the same gap, has (+1/−1) at 2.24 eV.", "At a charge of +1, it has 1 C at 1.17 Å, where N had 1 C at 1.17 Å, and one Ag atom has moved 0.9 Å away from the defect's site. At a charge of 0, with one unpaired electron and 74% of the atoms' spin on one C and one O, it has 1 C at 1.21 Å, where N had 1 C at 1.17 Å, and lies 0.3 Å off the site. At a charge of −1, it has 1 C at 1.23 Å, where N had 1 C at 1.17 Å, and lies 1.5 Å off the site, and one Ag atom has moved 1.1 Å towards the defect's site.", "At a charge of −1, HSE06 leaves a force of 1.2 eV/Å, net of any in the perfect cell, on an atom, so that state might gain up to some tenths of an eV by relaxing.", "The charge 0 is stable by only 0.06 eV, which is within this method's error, so it may not be stable at all. HSE06 often makes so wide a gap too narrow, by a few tenths of an eV or, in the widest, by over 2 eV, so levels may lie further from one edge or both than is given, and one just inside the true gap may be missed.", "The remaining notes are on the crystal's structure and ground state.", "Its volume ends 6% smaller than in the measured structure from which it began. The calculation leaves out thermal and zero-point expansion."], "on_the_method": {"known_error": "Twenty donors' levels were 0.13 eV from measured ones on average, but the eight deeper than 0.1 eV were 0.3 off and the worst 1.2."}}, "run_times": {"this_property": ["Our DFT code, r²SCAN single point (26 atoms, 36 k-points): 14 s on 4 vCPUs (AMD EPYC).", "Our DFT code, r²SCAN single point (26 atoms, 175 k-points): 17 s on 16 vCPUs (AMD EPYC).", "Our DFT code, r²SCAN single point with band energies, 2 runs (26 atoms, 36 k-points): 8 s (bands at 156 k-points) and 10 s (bands at 59 k-points) on 16 vCPUs (AMD EPYC).", "Our DFT code, HSE06 single point with band energies (26 atoms, 24 k-points, bands at 2 k-points): 87 s on 16 vCPUs (AMD EPYC).", "Our DFT code, r²SCAN single point with band energies (26 atoms, 75 k-points, bands at 4 k-points): 8 s on 16 vCPUs (AMD EPYC).", "Our DFT code, r²SCAN DFPT Γ-point phonons, permittivity and Born charges with their ground state (26 atoms, 36 k-points, further k-points of its own for the field's response): 53 s on 16 vCPUs (AMD EPYC).", "pydefect, finite-size charge corrections, 15 runs: 2 to 3 s each on 4 vCPUs, summing to 37 s.", "Its runs, timed or not, include those on the perfect crystal, and the semilocal search for the defect's structures."]}}